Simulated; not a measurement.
{"formula": "Sr3Th2UN6", "space_group": "C2/m", "property": "electric field gradients and quadrupole couplings", "method": {"name": "r²SCAN", "program": "dft", "known_error": "In our tests on 74 crystals, none a known magnet or with a U, 83 quadrupole couplings lay typically 10% from the measured ones, but small ones can be far off, and in four salts with nearly degenerate d orbitals Fe's Mössbauer splittings were mostly 1.6 to 3 times too large."}, "notes": ["The gradients are for atoms at rest. Vzz is the tensor's principal value of largest size. A coupling is the size of eQVzz/h, for the isotope's tabulated quadrupole moment Q (Stone, IAEA, INDC(NDS)-0833, 2021). A site's number counts its element's sites in the structure's order.", "Spin–orbit coupling is left out, which can move the gradients at and beside Th and U. In our tests it moved some heavy elements' by next to nothing, and Bi's in Bi₂Se₃ by over half.", "We haven't compared a gradient at Th with measurement, so the known error doesn't cover it.", "The gradients are those of the magnetic state, whose order, uneven filling of the orbitals or slight distortion can give a site a gradient or an asymmetry that the structure's symmetry forbids. Where it makes a site's atoms differ, the largest is given. An NQR line leaves out the hyperfine field of that order, which would split it.", "The remaining notes are on the crystal's structure and ground state.", "A partly filled 5f shell has several states in r²SCAN, and a calculation can end in one that is up to 0.1 eV per atom above the lowest, with another gap and another ranking of the magnetic orders. In our tests, r²SCAN's volumes for metals with moments on uranium ran from 4% too small to 7% too large. In our tests against measurement, r²SCAN bound U₂N₃ too strongly, by 0.12 to 0.15 eV per atom, though it had UN's formation energy right.", "r²SCAN can give a metal moments that are too large, or that the real one lacks, and can choose the wrong order."], "caution": "Some of these results are doubtful; see the notes after them.", "values": {"sites": {"Sr1": {"Vzz_1e21_V_per_m2": -8.01, "asymmetry": 0.45, "isotope": "87Sr", "quadrupole_coupling_size_MHz": 59.1, "highest_NQR_line_MHz": 9.68}, "Sr2": {"Vzz_1e21_V_per_m2": -6.54, "asymmetry": 0.01, "isotope": "87Sr", "quadrupole_coupling_size_MHz": 48.2, "highest_NQR_line_MHz": 8.03}, "Th": {"Vzz_1e21_V_per_m2": 47.6, "asymmetry": 0.01, "isotope": "229Th", "quadrupole_coupling_size_MHz": 3577, "highest_NQR_line_MHz": 1073}, "U": {"Vzz_1e21_V_per_m2": null}, "N1": {"Vzz_1e21_V_per_m2": 1.05, "asymmetry": 0.12, "Vzz_axis": "along c", "isotope": "14N", "quadrupole_coupling_size_MHz": 0.52, "highest_NQR_line_MHz": 0.405}, "N2": {"Vzz_1e21_V_per_m2": 1.22, "asymmetry": 0.08, "Vzz_axis": "at 41° to its shortest bond (to U)", "isotope": "14N", "quadrupole_coupling_size_MHz": 0.602, "highest_NQR_line_MHz": 0.463}}}, "structure": {"cell": {"a": 6.347, "b": 10.993, "c": 6.379, "beta": 109.38}, "sites": [["Sr", "2a", 0, 0, 0], ["Sr", "4g", 0, 0.3353, 0], ["Th", "4h", 0, 0.1668, 0.5], ["U", "2d", 0, 0.5, 0.5], ["N", "4i", 0.2545, 0, 0.7021], ["N", "8j", 0.2239, 0.3437, 0.7025]], "relaxed_in": "r²SCAN", "starting_structure": "a calculated one from the Alexandria database"}, "ground_state": {"method": "r²SCAN", "program": "dft", "energy_above_hull_meV_per_atom": 0, "magnetic_order": "antiferromagnetic", "kind_of_order_is_decided_in_this_method": false}, "notes_on_the_results": {"notes": ["In 10²¹ V/m², Vzz comes out as +33.1 (asymmetry 0.00) at U. That isn't given as a value, since the f shell may be partly filled, and this calculation can't be relied on for which of its orbitals are filled.", "By Löwdin's projections, N1's p orbital along the axis of Vzz holds 1.34 electrons, and the two across it 1.38 each on average; N2's p orbital along the axis of Vzz holds 1.34 electrons, and the two across it 1.38 each on average. These counts move charge from anions to cations, so they compare only between sites with like neighbours, and to about 0.03 electron. In our tests an imbalance of under 0.2 electron followed the gradient poorly.", "At Sr1, Sr2 and Th, a coarser mesh of k-points may change the gradient by up to a quarter, or by 0.04 × 10²¹ V/m² where it is small.", "The remaining notes are on the crystal's structure and ground state.", "The ground state's moments on uranium are the spins alone, without the orbital moments that spin–orbit coupling brings. The real moments on uranium, and their order, may be quite different, and in many such metals they vanish.", "The magnetic order is undecided, since the lowest states are too close to rank with confidence.", "The ground state's Fermi level lies about 0.6 eV above a gap of about 0.4 eV, with 2 electrons between them for every 24 atoms. DFT can miss strong correlation in the 5f bands of uranium, so the real states at the Fermi level may be quite different."]}, "run_times": {"this_property": ["r²SCAN single point with electric field gradients, 2 runs (24 atoms, spin-polarised): 46 s (240 k-points) and 81 s (500 k-points) on 16 vCPUs (AMD EPYC).", "r²SCAN single point (24 atoms, 256 k-points, spin-polarised): 56 s on 16 vCPUs (AMD EPYC).", "Together these used 49 vCPU-minutes."]}}